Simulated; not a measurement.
{"step": "SiFI* → SiF* + I*", "face": "C49-TiSi₂(021)", "about": "Part of a network of reactions for the thermal atomic layer deposition of TiSi2 on itself. The slab was cut from the crystal at rev-vdW-DF2's lattice (a = 3.537, b = 13.585, c = 3.572 Å), and is 8.6 Å thick, with its lowest 56% of atoms held and Si outermost. In rev-vdW-DF2 it had the lowest surface energy, by only 0.1%, of 34 endings of 9 low-index faces that aren't polar, each in its smallest cell, at chemical potentials midway between those of the film's equilibria with its two neighbouring solids. In rev-vdW-DF2's tests of this slab with Cl, CO and an adatom, a finer k-mesh than the energies' moved an energy of adsorption by up to 0.010 eV (0.7%), a wider cell (where the site was the same) by 0.01 eV (0.8%), and more held layers by 0.04 eV (3.3%), where the percentages are of those energies' mean size. By rev-vdW-DF2's static energies this ending would take up more Si even at the film's Si-poor limit, so a lone fragment here binds to a face that would probably be partly covered. The solid TiSi2 of a cycle's reactions is the usual form, against which this one's static energy is -0.015 eV an atom in rev-vdW-DF2. The film is taken to be this form of the crystal, though it may grow in another, or be amorphous.", "method": "Plane-wave PAW DFT in our DFT code. rev-vdW-DF2 made the structures and vibrations, from starts that learned potentials proposed, and r²SCAN+rVV10, optB88-vdW and RPBE are single points on those structures. optB88-vdW is close kin to rev-vdW-DF2, so their agreement shows little, and RPBE has no dispersion, so it binds large fragments too weakly. A star marks what is adsorbed. Each fragment is alone in its cell on a clean face, where a film that grows is crowded and rough. Energies are electronic, with no zero-point energy unless they say so. The slab is Ti30Si60, with its lowest 50 atoms held, in a cell of 1.36 nm² by 25 Å, with a dipole correction. Its k-mesh is 2×2 shifted for structures and 3×3 for energies, which are extrapolated from a Gaussian smearing of 0.2 eV. Each energy had a search for lower electronic states. rev-vdW-DF2's also tested for a magnet, and the other methods have spin only where it found one. Wavenumbers are with the slab held still, so by the reduced mass the stretch of a bond to one of its atoms is too low, by up to about half where that atom is much the lighter. Reactants and products are each at their lowest found, and apart, from runs that aren't among those timed here. Atoms count as bonded within 1.22 times the sum of their covalent radii plus 0.1 Å, and hollows of different stacking aren't told apart.", "search": "The learned potential PET-MAD began 18 scans and 40 guesses with the bonds half made, and refined the lowest, which it also tried at 24 other places. Another learned potential climbed from 32 copies of the lowest tops. DFT tried 3 of the lowest paths, and a lower one may exist. Moves between sites and conformers are taken to be faster than the step. One calculator jumped between all these structures, which is the likely cause of any warning on its trajectory's energy.", "known_errors": ["Against 15 barriers of small molecules on Ru, Rh, Ir and NiAl, derived from measurements (three are those of functionals that match molecular beams, one of them RPBE), the mean absolute error was 0.41 eV (46% of the mean size) in rev-vdW-DF2, 0.50 (55%) in r²SCAN+rVV10, 0.35 (39%) in optB88-vdW and 0.16 (18%) in RPBE. On average rev-vdW-DF2 put the 7 from the gas 0.56 eV (77%) too low, the 5 splittings on the surface 0.29 eV (31%) too low and the 3 recombinations 0.28 eV (22%) too high. In rev-vdW-DF2, 29 differences between them of over 0.2 eV (0.87 on average) were 58% off, and 86% had the right sign. So rev-vdW-DF2 missed our pass mark (0.2 eV and 25%, with differences under 50% off and 85% right in sign). RPBE met it. Trends between faces are barely tested. No measured case had a halogen, a precursor or a large ligand, or was on Mo or a silicide.", "A random 162 steps were searched again on PET-MAD alone, about three times as hard and from another seed. In rev-vdW-DF2 its top was over 0.1 eV lower (about 14% of a typical barrier) in 24, and that much higher in 11. Only 10 of the lower ones were converged saddles that lead to the products, and those were at most 0.5 eV lower.", "As a test of the program alone, VASP made r²SCAN+rVV10 single points on the same structures for 1099 steps of smaller fragments without spin. Its barriers differed from our DFT code's by a mean 0.004 eV (0.6% of their mean size), and by at most 0.03."], "outcome": "The top is a saddle that was converged on DFT's forces, with a negative curvature along its mode. DFT relaxations from its two sides gave the structures before and after it. Those could stop at 0.05 eV/Å, so either may be a shelf and no true minimum.", "top_above_the_reactants_eV": {"rev-vdW-DF2": 0.07, "r²SCAN+rVV10": 0.14, "optB88-vdW": 0.12, "RPBE": 0.38, "range": "0.31 eV, 175% of their mean size (0.07 eV without RPBE)"}, "reaction_energy_eV": {"rev-vdW-DF2": -0.76, "r²SCAN+rVV10": -0.78, "optB88-vdW": -0.64, "RPBE": -0.56, "range": "0.22 eV, 32% of their mean size (0.14 eV without RPBE)", "signs": "agree"}, "rates": {"about": "By transition-state theory, at kT/h over the highest in free energy of the top and the two sides, with no tunnelling, diffusion or count of equivalent paths. Where two fragments meet, a constant is per site, and is to be multiplied by both coverages. The adsorbate's atoms vibrate harmonically on a rigid slab, with imaginary modes and those under 50 cm⁻¹ raised to that, which understates the entropy of what is loosely bound.", "°C": [200, 300, 400], "forward": {"rev-vdW-DF2_zero_point_change_to_the_top_eV": -0.02, "rev-vdW-DF2_prefactor_over_the_top_at_300_°C_per_s": "3.3e+12", "log10_rate_constant_per_s": {"rev-vdW-DF2": [11.9, 12.0, 12.1], "r²SCAN+rVV10": [11.1, 11.4, 11.6], "optB88-vdW": [11.4, 11.6, 11.8], "RPBE": [8.6, 9.3, 9.8], "range": [3.3, 2.7, 2.3], "range_without_RPBE": [0.8, 0.6, 0.5]}}, "backward": {"rev-vdW-DF2_zero_point_change_to_the_top_eV": -0.01, "rev-vdW-DF2_prefactor_over_the_top_at_300_°C_per_s": "3.4e+12", "log10_rate_constant_per_s": {"rev-vdW-DF2": [3.7, 5.3, 6.3], "r²SCAN+rVV10": [2.7, 4.4, 5.7], "optB88-vdW": [4.5, 5.9, 6.9], "RPBE": [2.6, 4.3, 5.5], "range": [1.9, 1.6, 1.4], "range_without_RPBE": [1.8, 1.5, 1.2]}}}, "in_rev-vdW-DF2": {"apart": {"SiFI*": "Si to 2 Si", "SiF*": "Si to 4 Si and 2 Ti", "I*": "I to 1 Si and 1 Ti"}, "along_the_path": {"before": {"eV_against_the_top_on_the_structures_mesh": 0.0, "parting_Si2–I3_Å": 2.9, "bonded": "Si to 2 Si and 1 Ti; I to 1 Si and 2 Ti"}, "top": {"eV_against_the_top_on_the_structures_mesh": 0.0, "parting_Si2–I3_Å": 2.93, "bonded": "Si to 2 Si and 1 Ti; I to 1 Si and 2 Ti"}, "after": {"eV_against_the_top_on_the_structures_mesh": -0.07, "parting_Si2–I3_Å": 3.63, "bonded": "Si to 2 Si and 1 Ti; I to 1 Si and 2 Ti"}}, "at_the_top": {"bonds_to_the_slab_Å": {"Si2–Si(s)": [2.34, 2.34], "Si2–Ti(s)": [2.86], "I3–Si(s)": [2.93], "I3–Ti(s)": [2.97, 2.97]}, "own_bonds_Å": {"F1–Si2": 1.61, "Si2–I3": 2.93}, "bader_charge_e": -0.5, "bader_charges_e": {"F1": -0.86, "Si2": 0.76, "I3": -0.41}, "work_function_eV": {"clean": 4.95, "with_it": 4.9}, "d_band_centre_of_the_bonded_atoms_when_clean_eV": 1.01, "largest_move_of_a_slab_atom_Å": 1.18, "wavenumbers_cm-1": "37 66 69 89 110 129 194 318 824", "structure_Å": "F1 0.00 0.00 2.54; Si2 0.35 0.40 1.01; I3 2.25 2.59 1.35; Ti(s) -0.74 -0.85 -1.33; Si(s) 1.87 -0.73 -0.35; Si(s) -0.99 1.74 -0.35; Ti(s) 3.52 1.35 -1.02; Ti(s) 0.84 3.67 -1.02; Si(s) 4.04 4.65 0.30"}}, "doubts": ["Some of these results are doubtful; see the notes after them."], "notes_on_the_results": {"doubts": ["On a rigid slab the saddle has no imaginary mode, so its lowest one is left out of the rates.", "The top moves an atom of the slab by 1.18 Å, so it doesn't simply lie on the face as that was cut."]}, "run_times": ["a search for a fragment's poses with the learned potential PET-MAD (93 atoms): 567 s on 16 vCPUs (AMD EPYC).", "a search for a step's saddles with the learned potential PET-MAD (93 atoms): 798 s on 16 vCPUs (Intel Xeon).", "rev-vdW-DF2 search for a saddle and its ends in our DFT code, with the learned potential PET-MAD choosing the steps (93 atoms): 2,442 s on 16 vCPUs (AMD EPYC).", "rev-vdW-DF2 relaxation of a slab in our DFT code (90 atoms): 52 s on 16 vCPUs (Intel Xeon).", "rev-vdW-DF2 single point on a slab in our DFT code, with a search for lower electronic states, 3 runs (90 to 93 atoms): 31 to 680 s each on 16 vCPUs (AMD EPYC, Intel Xeon).", "r²SCAN+rVV10 single point on a slab in our DFT code, with a search for lower electronic states, 2 runs (90 to 93 atoms): 119 to 258 s each on 16 vCPUs (AMD EPYC).", "optB88-vdW single point on a slab in our DFT code, with a search for lower electronic states, 2 runs (90 to 93 atoms): 33 to 66 s each on 16 vCPUs (AMD EPYC).", "RPBE single point on a slab in our DFT code, with a search for lower electronic states, 2 runs (90 to 93 atoms): 35 to 44 s each on 16 vCPUs (AMD EPYC).", "searches for saddles and their ends with a learned potential, and not DFT (93 atoms): 22 s on one shared H100.", "rev-vdW-DF2 force constants of an adsorbate by finite differences in our DFT code (93 atoms): 383 s on 16 vCPUs (Intel Xeon)."]}